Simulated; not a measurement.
{"formula": "BaOs2O6", "space_group": "P-31m", "property": "relaxed structure and formation energy", "method": {"name": "r²SCAN", "program": "dft", "known_error": "On oxides and halides in our tests, it missed measured formation enthalpies by 0.07 eV per atom and volumes by 1% on average. Its competing phases and elements may have used any of our builds. Put on one zero, their energies agreed within 0.13 meV per atom in nine of ten, but about one magnetic run in fifty ended in another state."}, "notes": ["A learned potential took the relaxation's first steps, and DFT finished it. No distortion of lower symmetry was looked for, except any that an order of spins or orbitals brings, so the crystal may be unstable against one.", "The values with spin–orbit coupling rest on a further run, with no atom moved and the spins started along c. All the others leave it out.", "The hull is built from a list of measured and predicted phases of these elements, in the same method. Most of those were relaxed by a learned potential and then loosely by DFT, which in a few left the potential's cell as it was.", "In our tests the cohesive energies of 22 transition metals missed by 0.4 eV per atom on average, and a compound carries its elements' errors in proportion.", "The formation energy is relative to bcc Ba, hcp Os and O₂ molecules.", "The magnetic orders were compared without spin–orbit coupling, which is strong on Os, and can change which is lowest.", "r²SCAN can choose the wrong magnetic order, or give one to a crystal that really has none."], "caution": "Some of these results are doubtful; see the notes after them.", "structure": {"cell": {"a": 5.313, "c": 5.614}, "sites": [["Ba", "1a", 0, 0, 0], ["Os", "2d", "1/3", "2/3", 0.5], ["O", "6k", 0.3828, 0, 0.3134]], "relaxed_in": "r²SCAN", "before_relaxation": {"source": "a calculated one, made by putting other elements into a structure from the Materials Project or the Crystallography Open Database and relaxing it with the learned potential PET-OMat", "space_group": "P-31m", "cell": {"a": 5.414, "c": 5.581}, "sites": [["Ba", "1a", 0, 0, 0], ["Os", "2d", "1/3", "2/3", 0.5], ["O", "6k", 0.3881, 0, 0.3141]]}}, "values": {"formation_energy_eV_per_atom": -1.667, "energy_above_hull_meV_per_atom": 36, "cohesive_energy_eV_per_atom": 5.59, "band_gap_eV": 0.91, "gap_is_direct": false, "least_direct_gap_eV": 1.07, "density_g_per_cm3": 7.43, "volume_Å3_per_atom": 15.25, "magnetic_order": "antiferromagnetic", "kind_of_order_is_decided_in_this_method": true, "net_moment_μB_per_formula_unit": 0.0, "formation_energy_with_spin_orbit_eV_per_atom": -1.674, "band_gap_with_spin_orbit_eV": 0.83, "dimensions_of_bonding": 3, "is_polar": false, "nearest_neighbours_Å": {"Os–O": 1.96, "Ba–O": 2.69}, "neighbours": {"Ba": "6 O at 2.69 Å [BaO₆ octahedron, angles 82 to 98°]", "Os": "6 O at 1.96 Å [OsO₆ octahedron, angles 77 to 96°]", "O": "2 Os at 1.96 Å (103° apart) and 1 Ba at 2.69 Å"}, "shortest_distances_of_other_pairs_Å": {"Os–Os": 3.07}, "lowest_mixture_of_other_formulas": [{"formula": "Ba2Os3O9", "space_group": "I23", "share_of_atoms": 0.691, "formation_energy_eV_per_atom": -1.839, "structure_is_by_analogy": true}, {"formula": "BaOs6O18", "space_group": "C2/m", "share_of_atoms": 0.309, "formation_energy_eV_per_atom": -1.295, "structure_is_by_analogy": true}], "energy_above_that_mixture_meV_per_atom": 4}, "notes_on_the_results": {"notes": ["Through its 6 O, Ba shares corners with 12 Os. Through its 6 O, Os shares edges with 3 Os, and corners with 6 Ba.", "The crystal lies 36 meV per atom above another structure of this formula, one built by analogy with a form of KOs₂O₆, in space group P-1. That structure has a formation energy of −1.703 eV per atom and 12.6 Å³ per atom, and is listed with 18 atoms in its primitive cell. On its own mesh of k-points, that structure's gap is 0.4 eV in r²SCAN (a full calculation may find another magnetic order, and a gap that differs by about 1 eV).", "The band gap is indirect, from a point near k = (0.66, −0.33, 0.01) to Γ. The least direct gap lies at a point near k = (0.66, −0.32, 0.03). Here k is in the reciprocal axes of the conventional cell.", "Without a U, the gap in r²SCAN of a compound with moments on an open d shell can be several times too narrow."]}, "run_times": {"relaxation_and_ground_state": ["r²SCAN single point, 23 runs: from 6 s (9 atoms, 150 k-points, spin-polarised, light settings) to 19 s (9 atoms, 384 k-points, spin-polarised) on 4 vCPUs (AMD EPYC), summing to 4.2 min.", "r²SCAN single point, 11 runs (spin-polarised): from 8 s (18 atoms, 90 k-points, light settings) to 18 s (18 atoms, 147 k-points) on 16 vCPUs, summing to 2.0 min.", "r²SCAN relaxation, 13 runs (spin-polarised): from 6 s (9 atoms, 7×7×7 k-mesh, 5 steps) to 23 s (9 atoms, 300 k-points, 8 steps) on 16 vCPUs (AMD EPYC), summing to 3.0 min.", "r²SCAN single point with band energies, 3 runs (9 atoms, 300 k-points, spin-polarised): from 13 s (bands at 34 k-points) to 26 s (bands at 244 k-points) on 16 vCPUs (AMD EPYC), summing to 53 s.", "r²SCAN single point with band energies (9 atoms, 90 k-points, bands at 14 k-points, spin-polarised): 12 s on 4 vCPUs (AMD EPYC).", "r²SCAN+SOC single point with band energies (9 atoms, 90 k-points, bands at 14 k-points): 14 s on 16 vCPUs (AMD EPYC).", "Together these used 2.0 vCPU-hours."]}}